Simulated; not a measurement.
{"material": "amorphous Al₀.₈Ta₀.₂O₁.₇ on 4H-SiC", "family": "amorphous insulators on GaN and silicon carbide", "design": {"channel": "4H-SiC", "host": "Al", "guest": "Ta", "share": 0.2, "nitrogen": 0}, "what": "one periodic stack of amorphous Al₀.₈Ta₀.₂O₁.₇ and 4H-SiC(0001), with two interfaces", "formula": "Al32Ta8C120H24O80Si120", "method": "Quenched from the melt with the learned potential PET-MAD, and partly relaxed in r²SCAN with the channel's inner planes held. The barriers use this stack's line-up, HSE06 edges for the channel, and dielectric-dependent PBE0 edges for the vibrating glass. The channel is two mirrored halves, whose backs are capped with hydrogen and face each other across a gap.", "check_against_measurements": {"summary": "Barriers for holes were compared with 18 photoemission values from three groups, mostly of simple oxides on GaN. A change of insulator within one group's values was 0.63 eV off, against 1.03 eV for predicting no change, but among the metal oxides alone it was hardly better than predicting no change. Barriers for electrons failed the same check (1.6 eV off, no better than no change), and oxynitrides, the interface's own dipole and the other properties are unchecked.", "properties": {"barrier for holes": {"bar": "missed, with an error in a change of 0.63 eV, where 0.5 was allowed and predicting no change gives 1.03", "least_change_taken_as_resolved": "0.65 eV"}}, "failed": {"barrier for electrons": "an error in a change of 1.63 eV, against a bar of 0.50 and 1.60 for predicting no change"}}, "known_limit": "Against 12 measured cases on GaN and SiC, ten of this method's conduction edges were within about 0.8 eV, as often high as low. MgO's was about 3 eV too low, and that of an oxide of Al and Ti 1.5 eV too high. So a change in the barrier for electrons between insulators was no better than predicting none.", "caveats": ["By our own rule, a cell is partly crystallised if its cations' strongest Bragg peak is over half a perfect crystal's. Glassy ones have 0.15 to 0.4 of it, and some lie between.", "The hybrid's gaps of these glasses can miss those of real films by about 2 eV either way. Silica's is 9.9 eV against a measured 8.9 (Afanas'ev and Stesmans, 2000), and MgO's barriers on GaN are 2.3 eV for holes and 0.1 for electrons, against a measured 1.2 and 2.8 (Supardan and colleagues, 2019)."], "against_photoemission": "This very pair wasn't compared. In the check's Al₂O₃ on 4H-SiC, the insulator's conduction edge over the channel's valence edge is 0.82 eV below one group's measured value, and the barrier for holes is 0.71 eV above one group's measured value. This design may miss by another amount.", "quench_ps": 13.8, "partly_crystallised": false, "strongest_bragg_peak_of_the_cations": 0.181, "barriers_ev": {"electrons": 0.39, "holes": 3.569}, "r2scan_gap_at_one_k_point_ev": 1.715, "largest_force_left_ev_angstrom": 0.128, "structure_from_learned_potential": {"lattice_angstrom": [[9.228, 5.328, 0.0], [-9.228, 5.328, 0.0], [0.0, 0.0, 44.925]], "sites_fractional": [["Si", 0.0007, 0.5046, 0.6097], ["Si", 0.1667, 0.837, 0.6099], ["Si", 0.0035, 0.0013, 0.6111], ["Si", 0.1689, 0.3365, 0.6098], ["Si", 0.3286, 0.6721, 0.6123], ["Si", 0.3341, 0.1695, 0.6078], ["Si", 0.4996, 0.5018, 0.6092], ["Si", 0.6636, 0.8345, 0.6148], ["Si", 0.4992, 0.0053, 0.6105], ["Si", 0.6744, 0.3409, 0.6116], ["Si", 0.8325, 0.6734, 0.6107], ["Si", 0.8379, 0.1703, 0.6117], ["C", 0.1659, 0.671, 0.5956], ["C", 0.3329, 0.0016, 0.5953], ["C", 0.1659, 0.1678, 0.5952], ["C", 0.334, 0.5058, 0.5967], ["C", 0.501, 0.8369, 0.5984], ["C", 0.5032, 0.336, 0.5962], ["C", 0.6659, 0.6718, 0.597], ["C", 0.833, 0.9987, 0.5986], ["C", 0.6695, 0.1701, 0.5973], ["C", 0.8353, 0.5075, 0.596], ["C", 0.0002, 0.8359, 0.5961], ["C", 0.0013, 0.337, 0.5962], ["Si", 0.1665, 0.6674, 0.554], ["Si", 0.3331, 0.9997, 0.5537], ["Si", 0.1659, 0.1664, 0.5537], ["Si", 0.3332, 0.5014, 0.5545], ["Si", 0.5007, 0.8338, 0.5552], ["Si", 0.501, 0.3339, 0.5541], ["Si", 0.6667, 0.6684, 0.5546], ["Si", 0.8326, 0.9989, 0.5553], ["Si", 0.6673, 0.1674, 0.5548], ["Si", 0.8336, 0.5015, 0.5542], ["Si", 0.9999, 0.8335, 0.5541], ["Si", 0.9999, 0.3338, 0.5543], ["C", 0.1667, 0.5, 0.5401], ["C", 0.3333, 0.8333, 0.5401], ["C", 0.1667, 1.0, 0.5401], ["C", 0.3333, 0.3333, 0.5401], ["C", 0.5, 0.6667, 0.5401], ["C", 0.5, 0.1667, 0.5401], ["C", 0.6667, 0.5, 0.5401], ["C", 0.8333, 0.8333, 0.5401], ["C", 0.6667, 1.0, 0.5401], ["C", 0.8333, 0.3333, 0.5401], ["C", 0.0, 0.6667, 0.5401], ["C", 0.0, 0.1667, 0.5401], ["Si", 0.1667, 0.5, 0.4979], ["Si", 0.3333, 0.8333, 0.4979], ["Si", 0.1667, 1.0, 0.4979], ["Si", 0.3333, 0.3333, 0.4979], ["Si", 0.5, 0.6667, 0.4979], ["Si", 0.5, 0.1667, 0.4979], ["Si", 0.6667, 0.5, 0.4979], ["Si", 0.8333, 0.8333, 0.4979], ["Si", 0.6667, 1.0, 0.4979], ["Si", 0.8333, 0.3333, 0.4979], ["Si", 0.0, 0.6667, 0.4979], ["Si", 0.0, 0.1667, 0.4979], ["C", 0.1667, 0.6667, 0.4839], ["C", 0.3333, 0.0, 0.4839], ["C", 0.1667, 0.1667, 0.4839], ["C", 0.3333, 0.5, 0.4839], ["C", 0.5, 0.8333, 0.4839], ["C", 0.5, 0.3333, 0.4839], ["C", 0.6667, 0.6667, 0.4839], ["C", 0.8333, 0.0, 0.4839], ["C", 0.6667, 0.1667, 0.4839], ["C", 0.8333, 0.5, 0.4839], ["C", 0.0, 0.8333, 0.4839], ["C", 0.0, 0.3333, 0.4839], ["Si", 0.1667, 0.6667, 0.4419], ["Si", 0.3333, 0.0, 0.4419], ["Si", 0.1667, 0.1667, 0.4419], ["Si", 0.3333, 0.5, 0.4419], ["Si", 0.5, 0.8333, 0.4419], ["Si", 0.5, 0.3333, 0.4419], ["Si", 0.6667, 0.6667, 0.4419], ["Si", 0.8333, 0.0, 0.4419], ["Si", 0.6667, 0.1667, 0.4419], ["Si", 0.8333, 0.5, 0.4419], ["Si", 0.0, 0.8333, 0.4419], ["Si", 0.0, 0.3333, 0.4419], ["C", 1.0, 0.5, 0.428], ["C", 0.1667, 0.8333, 0.428], ["C", 0.0, 0.0, 0.428], ["C", 0.1667, 0.3333, 0.428], ["C", 0.3333, 0.6667, 0.428], ["C", 0.3333, 0.1667, 0.428], ["C", 0.5, 0.5, 0.428], ["C", 0.6667, 0.8333, 0.428], ["C", 0.5, 1.0, 0.428], ["C", 0.6667, 0.3333, 0.428], ["C", 0.8333, 0.6667, 0.428], ["C", 0.8333, 0.1667, 0.428], ["Si", 1.0, 0.5, 0.3858], ["Si", 0.1667, 0.8333, 0.3858], ["Si", 0.0, 0.0, 0.3858], ["Si", 0.1667, 0.3333, 0.3858], ["Si", 0.3333, 0.6667, 0.3858], ["Si", 0.3333, 0.1667, 0.3858], ["Si", 0.5, 0.5, 0.3858], ["Si", 0.6667, 0.8333, 0.3858], ["Si", 0.5, 1.0, 0.3858], ["Si", 0.6667, 0.3333, 0.3858], ["Si", 0.8333, 0.6667, 0.3858], ["Si", 0.8333, 0.1667, 0.3858], ["C", 0.1667, 0.6667, 0.3718], ["C", 0.3333, 0.0, 0.3718], ["C", 0.1667, 0.1667, 0.3718], ["C", 0.3333, 0.5, 0.3718], ["C", 0.5, 0.8333, 0.3718], ["C", 0.5, 0.3333, 0.3718], ["C", 0.6667, 0.6667, 0.3718], ["C", 0.8333, 0.0, 0.3718], ["C", 0.6667, 0.1667, 0.3718], ["C", 0.8333, 0.5, 0.3718], ["C", 0.0, 0.8333, 0.3718], ["C", 0.0, 0.3333, 0.3718], ["H", 0.1667, 0.6667, 0.348], ["H", 0.3333, 0.0, 0.348], ["H", 0.1667, 0.1667, 0.348], ["H", 0.3333, 0.5, 0.348], ["H", 0.5, 0.8333, 0.348], ["H", 0.5, 0.3333, 0.348], ["H", 0.6667, 0.6667, 0.348], ["H", 0.8333, 0.0, 0.348], ["H", 0.6667, 0.1667, 0.348], ["H", 0.8333, 0.5, 0.348], ["H", 0.0, 0.8333, 0.348], ["H", 0.0, 0.3333, 0.348], ["Si", 0.0064, 0.5075, 0.9979], ["Si", 0.167, 0.8371, 0.9994], ["Si", 0.0011, 0.0019, 0.0006], ["Si", 0.1643, 0.3289, 0.9997], ["Si", 0.3345, 0.6677, 0.0023], ["Si", 0.3384, 0.1729, 0.9996], ["Si", 0.4994, 0.4994, 0.0021], ["Si", 0.6662, 0.8347, 0.9996], ["Si", 0.5011, 0.004, 0.0017], ["Si", 0.6722, 0.3416, 0.9992], ["Si", 0.8361, 0.6692, 0.9998], ["Si", 0.8343, 0.1725, 0.9984], ["C", 0.1693, 0.6713, 0.0137], ["C", 0.3334, 0.0031, 0.0136], ["C", 0.1688, 0.1666, 0.0144], ["C", 0.332, 0.4989, 0.0146], ["C", 0.5013, 0.8361, 0.0145], ["C", 0.504, 0.3363, 0.0145], ["C", 0.668, 0.6682, 0.0138], ["C", 0.8331, 0.0032, 0.0128], ["C", 0.6682, 0.1717, 0.0135], ["C", 0.8391, 0.5044, 0.0134], ["C", 0.0003, 0.835, 0.0142], ["C", 0.0014, 0.338, 0.0129], ["Si", 0.1665, 0.6672, 0.056], ["Si", 0.3328, 0.0005, 0.0559], ["Si", 0.1671, 0.1665, 0.0561], ["Si", 0.3326, 0.4992, 0.0564], ["Si", 0.5004, 0.834, 0.0564], ["Si", 0.5008, 0.3336, 0.0563], ["Si", 0.6673, 0.6671, 0.056], ["Si", 0.8332, 0.0007, 0.0555], ["Si", 0.6673, 0.1681, 0.0558], ["Si", 0.8346, 0.5006, 0.0556], ["Si", 0.0001, 0.8335, 0.056], ["Si", 0.0, 0.3343, 0.0553], ["C", 0.1667, 0.5, 0.0699], ["C", 0.3333, 0.8333, 0.0699], ["C", 0.1667, 1.0, 0.0699], ["C", 0.3333, 0.3333, 0.0699], ["C", 0.5, 0.6667, 0.0699], ["C", 0.5, 0.1667, 0.0699], ["C", 0.6667, 0.5, 0.0699], ["C", 0.8333, 0.8333, 0.0699], ["C", 0.6667, 1.0, 0.0699], ["C", 0.8333, 0.3333, 0.0699], ["C", 0.0, 0.6667, 0.0699], ["C", 0.0, 0.1667, 0.0699], ["Si", 0.1667, 0.5, 0.1121], ["Si", 0.3333, 0.8333, 0.1121], ["Si", 0.1667, 1.0, 0.1121], ["Si", 0.3333, 0.3333, 0.1121], ["Si", 0.5, 0.6667, 0.1121], ["Si", 0.5, 0.1667, 0.1121], ["Si", 0.6667, 0.5, 0.1121], ["Si", 0.8333, 0.8333, 0.1121], ["Si", 0.6667, 1.0, 0.1121], ["Si", 0.8333, 0.3333, 0.1121], ["Si", 0.0, 0.6667, 0.1121], ["Si", 0.0, 0.1667, 0.1121], ["C", 0.1667, 0.6667, 0.1261], ["C", 0.3333, 0.0, 0.1261], ["C", 0.1667, 0.1667, 0.1261], ["C", 0.3333, 0.5, 0.1261], ["C", 0.5, 0.8333, 0.1261], ["C", 0.5, 0.3333, 0.1261], ["C", 0.6667, 0.6667, 0.1261], ["C", 0.8333, 0.0, 0.1261], ["C", 0.6667, 0.1667, 0.1261], ["C", 0.8333, 0.5, 0.1261], ["C", 0.0, 0.8333, 0.1261], ["C", 0.0, 0.3333, 0.1261], ["Si", 0.1667, 0.6667, 0.1681], ["Si", 0.3333, 0.0, 0.1681], ["Si", 0.1667, 0.1667, 0.1681], ["Si", 0.3333, 0.5, 0.1681], ["Si", 0.5, 0.8333, 0.1681], ["Si", 0.5, 0.3333, 0.1681], ["Si", 0.6667, 0.6667, 0.1681], ["Si", 0.8333, 0.0, 0.1681], ["Si", 0.6667, 0.1667, 0.1681], ["Si", 0.8333, 0.5, 0.1681], ["Si", 0.0, 0.8333, 0.1681], ["Si", 0.0, 0.3333, 0.1681], ["C", 1.0, 0.5, 0.182], ["C", 0.1667, 0.8333, 0.182], ["C", 0.0, 0.0, 0.182], ["C", 0.1667, 0.3333, 0.182], ["C", 0.3333, 0.6667, 0.182], ["C", 0.3333, 0.1667, 0.182], ["C", 0.5, 0.5, 0.182], ["C", 0.6667, 0.8333, 0.182], ["C", 0.5, 1.0, 0.182], ["C", 0.6667, 0.3333, 0.182], ["C", 0.8333, 0.6667, 0.182], ["C", 0.8333, 0.1667, 0.182], ["Si", 1.0, 0.5, 0.2242], ["Si", 0.1667, 0.8333, 0.2242], ["Si", 0.0, 0.0, 0.2242], ["Si", 0.1667, 0.3333, 0.2242], ["Si", 0.3333, 0.6667, 0.2242], ["Si", 0.3333, 0.1667, 0.2242], ["Si", 0.5, 0.5, 0.2242], ["Si", 0.6667, 0.8333, 0.2242], ["Si", 0.5, 1.0, 0.2242], ["Si", 0.6667, 0.3333, 0.2242], ["Si", 0.8333, 0.6667, 0.2242], ["Si", 0.8333, 0.1667, 0.2242], ["C", 0.1667, 0.6667, 0.2382], ["C", 0.3333, 0.0, 0.2382], ["C", 0.1667, 0.1667, 0.2382], ["C", 0.3333, 0.5, 0.2382], ["C", 0.5, 0.8333, 0.2382], ["C", 0.5, 0.3333, 0.2382], ["C", 0.6667, 0.6667, 0.2382], ["C", 0.8333, 0.0, 0.2382], ["C", 0.6667, 0.1667, 0.2382], ["C", 0.8333, 0.5, 0.2382], ["C", 0.0, 0.8333, 0.2382], ["C", 0.0, 0.3333, 0.2382], ["H", 0.1667, 0.6667, 0.262], ["H", 0.3333, 0.0, 0.262], ["H", 0.1667, 0.1667, 0.262], ["H", 0.3333, 0.5, 0.262], ["H", 0.5, 0.8333, 0.262], ["H", 0.5, 0.3333, 0.262], ["H", 0.6667, 0.6667, 0.262], ["H", 0.8333, 0.0, 0.262], ["H", 0.6667, 0.1667, 0.262], ["H", 0.8333, 0.5, 0.262], ["H", 0.0, 0.8333, 0.262], ["H", 0.0, 0.3333, 0.262], ["O", 0.8339, 0.6975, 0.6478], ["O", 0.1888, 0.5677, 0.6992], ["O", 0.3001, 0.2987, 0.9147], ["O", 0.2466, 0.1646, 0.7538], ["O", 0.8299, 0.1798, 0.9627], ["O", 0.6058, 0.5812, 0.8164], ["Al", 0.0027, 0.8216, 0.6699], ["O", 0.3319, 0.8011, 0.9191], ["O", 0.7508, 0.0787, 0.7033], ["O", 0.0055, 0.9953, 0.9639], ["Al", 0.0417, 0.2453, 0.8735], ["O", 0.9891, 0.1971, 0.9115], ["Al", 0.3175, 0.3404, 0.7686], ["O", 0.3188, 0.7045, 0.7491], ["O", 0.2071, 0.0036, 0.8029], ["Al", 0.3799, 0.8734, 0.7296], ["Al", 0.6638, 0.897, 0.691], ["O", 0.6535, 0.8226, 0.6531], ["Al", 0.8068, 0.5074, 0.9356], ["Al", 0.3452, 0.4582, 0.8351], ["Al", 0.8211, 0.3749, 0.8715], ["O", 0.9922, 0.0571, 0.8121], ["O", 0.2303, 0.4388, 0.7613], ["O", 0.9895, 0.6594, 0.6863], ["O", 0.9432, 0.7247, 0.8266], ["O", 0.0025, 0.5133, 0.6462], ["O", 0.1753, 0.3229, 0.6453], ["O", 0.6993, 0.4997, 0.6927], ["O", 0.0131, 0.9007, 0.7083], ["Al", 0.8456, 0.4813, 0.6725], ["O", 0.2811, 0.3138, 0.809], ["O", 0.0232, 0.5325, 0.961], ["O", 0.3237, 0.1641, 0.6444], ["O", 0.9576, 0.5434, 0.8575], ["O", 0.1543, 0.3046, 0.9643], ["O", 0.663, 0.0603, 0.9104], ["Al", 0.8336, 0.2074, 0.925], ["Al", 0.6069, 0.5683, 0.8899], ["Al", 0.7452, 0.5687, 0.8329], ["O", 0.3977, 0.9871, 0.7576], ["O", 0.8294, 0.3672, 0.9109], ["O", 0.4611, 0.5507, 0.7036], ["Al", 0.4964, 0.6591, 0.9486], ["O", 0.5649, 0.0888, 0.8412], ["Ta", 0.2288, 0.0603, 0.8844], ["O", 0.6947, 0.2918, 0.7472], ["O", 0.5004, 0.2382, 0.7954], ["O", 0.6805, 0.3669, 0.963], ["Al", 0.349, 0.0961, 0.7745], ["Al", 0.1692, 0.1783, 0.6645], ["O", 0.794, 0.4791, 0.8031], ["Al", 0.8701, 0.7715, 0.7308], ["Ta", 0.2257, 0.584, 0.783], ["Al", 0.1785, 0.1327, 0.8242], ["O", 0.1392, 0.8726, 0.8717], ["O", 0.25, 0.1263, 0.6943], ["Al", 0.3164, 0.4686, 0.8959], ["Al", 0.5199, 0.2261, 0.8337], ["O", 0.9457, 0.8563, 0.7685], ["O", 0.9639, 0.0905, 0.7457], ["Al", 0.7013, 0.2153, 0.7129], ["Ta", 0.62, 0.6033, 0.6792], ["O", 0.1032, 0.0061, 0.9182], ["Al", 0.915, 0.2187, 0.6831], ["Ta", 0.3697, 0.0504, 0.6761], ["Ta", 0.4742, 0.9892, 0.9244], ["Ta", 0.7202, 0.0658, 0.835], ["Al", 0.1933, 0.6283, 0.9384], ["O", 0.1997, 0.5085, 0.9145], ["O", 0.6409, 0.8131, 0.9637], ["O", 0.6261, 0.4605, 0.9175], ["O", 0.4049, 0.1025, 0.9064], ["O", 0.6505, 0.8684, 0.8374], ["O", 0.8495, 0.6749, 0.9628], ["O", 0.1612, 0.8426, 0.6474], ["O", 0.6792, 0.8307, 0.7782], ["O", 0.8515, 0.168, 0.6472], ["O", 0.4977, 0.0076, 0.9649], ["Al", 0.4617, 0.3461, 0.9397], ["O", 0.3053, 0.6818, 0.6474], ["O", 0.771, 0.6535, 0.8698], ["O", 0.2806, 0.8792, 0.6986], ["O", 0.0567, 0.1889, 0.694], ["O", 0.6691, 0.3726, 0.853], ["O", 0.8681, 0.2292, 0.8602], ["O", 0.4979, 0.6224, 0.9114], ["O", 0.4542, 0.4856, 0.8664], ["O", 0.3816, 0.6207, 0.8117], ["O", 0.7359, 0.7829, 0.7059], ["O", 0.7025, 0.3623, 0.6467], ["Ta", 0.8711, 0.9946, 0.779], ["O", 0.1975, 0.4032, 0.8617], ["Al", 0.1138, 0.1703, 0.9373], ["Al", 0.5847, 0.7281, 0.8089], ["O", 0.3392, 0.6595, 0.9651], ["O", 0.103, 0.1223, 0.8629], ["O", 0.1565, 0.8337, 0.9628], ["O", 0.0646, 0.4626, 0.807], ["O", 0.5001, 0.4334, 0.7599], ["Al", 0.1516, 0.6528, 0.6707], ["Al", 0.106, 0.0926, 0.7212], ["Al", 0.0107, 0.8356, 0.9428], ["O", 0.3468, 0.1676, 0.8494], ["O", 0.3577, 0.1949, 0.9635], ["O", 0.0265, 0.9984, 0.6483], ["O", 0.8589, 0.3453, 0.6946], ["O", 0.7791, 0.1095, 0.7967], ["O", 0.489, 0.4988, 0.9647], ["Al", 0.9644, 0.7072, 0.8734], ["O", 0.9524, 0.6851, 0.9142], ["O", 0.4934, 0.8233, 0.7086], ["Ta", 0.6713, 0.4296, 0.7666], ["O", 0.7959, 0.5994, 0.7472], ["Al", 0.3565, 0.6292, 0.7125], ["Al", 0.9815, 0.5663, 0.8159], ["Al", 0.0552, 0.8309, 0.7953], ["O", 0.5254, 0.15, 0.7004], ["O", 0.4791, 0.0138, 0.6466], ["O", 0.5112, 0.5056, 0.6453], ["O", 0.1158, 0.7022, 0.7901]]}, "structure_after_r2scan": {"lattice_angstrom": [[9.228, 5.328, 0.0], [-9.228, 5.328, 0.0], [0.0, 0.0, 44.925]], "sites_fractional": [["Si", 0.0005, 0.5018, 0.6095], ["Si", 0.1657, 0.8341, 0.6092], ["Si", 0.0024, 0.9984, 0.6105], ["Si", 0.1686, 0.3334, 0.6099], ["Si", 0.3278, 0.6691, 0.6121], ["Si", 0.334, 0.167, 0.6077], ["Si", 0.4991, 0.4991, 0.6084], ["Si", 0.663, 0.8316, 0.6139], ["Si", 0.4985, 0.0026, 0.6098], ["Si", 0.6741, 0.338, 0.611], ["Si", 0.8313, 0.67, 0.6099], ["Si", 0.8372, 0.1674, 0.6115], ["C", 0.1653, 0.6684, 0.5955], ["C", 0.3321, 0.9994, 0.5951], ["C", 0.1659, 0.1656, 0.5952], ["C", 0.3331, 0.5031, 0.5967], ["C", 0.4999, 0.8343, 0.5982], ["C", 0.5028, 0.3333, 0.596], ["C", 0.6653, 0.6692, 0.5966], ["C", 0.8325, 0.9967, 0.5983], ["C", 0.669, 0.1676, 0.5971], ["C", 0.8351, 0.505, 0.5958], ["C", 0.9993, 0.8333, 0.5959], ["C", 0.0011, 0.3345, 0.5964], ["Si", 0.1664, 0.6669, 0.5539], ["Si", 0.3328, 0.9994, 0.5535], ["Si", 0.1659, 0.1661, 0.5537], ["Si", 0.3329, 0.5009, 0.5544], ["Si", 0.5004, 0.8332, 0.555], ["Si", 0.5009, 0.3331, 0.554], ["Si", 0.6666, 0.6679, 0.5543], ["Si", 0.8326, 0.9987, 0.5551], ["Si", 0.6673, 0.1669, 0.5547], ["Si", 0.8337, 0.5011, 0.5541], ["Si", 0.9998, 0.833, 0.5539], ["Si", 0.0001, 0.3334, 0.5544], ["C", 0.1667, 0.5, 0.5401], ["C", 0.3333, 0.8333, 0.5401], ["C", 0.1667, 1.0, 0.5401], ["C", 0.3333, 0.3333, 0.5401], ["C", 0.5, 0.6667, 0.5401], ["C", 0.5, 0.1667, 0.5401], ["C", 0.6667, 0.5, 0.5401], ["C", 0.8333, 0.8333, 0.5401], ["C", 0.6667, 1.0, 0.5401], ["C", 0.8333, 0.3333, 0.5401], ["C", 0.0, 0.6667, 0.5401], ["C", 0.0, 0.1667, 0.5401], ["Si", 0.1667, 0.5, 0.4979], ["Si", 0.3333, 0.8333, 0.4979], ["Si", 0.1667, 1.0, 0.4979], ["Si", 0.3333, 0.3333, 0.4979], ["Si", 0.5, 0.6667, 0.4979], ["Si", 0.5, 0.1667, 0.4979], ["Si", 0.6667, 0.5, 0.4979], ["Si", 0.8333, 0.8333, 0.4979], ["Si", 0.6667, 1.0, 0.4979], ["Si", 0.8333, 0.3333, 0.4979], ["Si", 0.0, 0.6667, 0.4979], ["Si", 0.0, 0.1667, 0.4979], ["C", 0.1667, 0.6667, 0.4839], ["C", 0.3333, 0.0, 0.4839], ["C", 0.1667, 0.1667, 0.4839], ["C", 0.3333, 0.5, 0.4839], ["C", 0.5, 0.8333, 0.4839], ["C", 0.5, 0.3333, 0.4839], ["C", 0.6667, 0.6667, 0.4839], ["C", 0.8333, 0.0, 0.4839], ["C", 0.6667, 0.1667, 0.4839], ["C", 0.8333, 0.5, 0.4839], ["C", 0.0, 0.8333, 0.4839], ["C", 0.0, 0.3333, 0.4839], ["Si", 0.1667, 0.6667, 0.4419], ["Si", 0.3333, 0.0, 0.4419], ["Si", 0.1667, 0.1667, 0.4419], ["Si", 0.3333, 0.5, 0.4419], ["Si", 0.5, 0.8333, 0.4419], ["Si", 0.5, 0.3333, 0.4419], ["Si", 0.6667, 0.6667, 0.4419], ["Si", 0.8333, 0.0, 0.4419], ["Si", 0.6667, 0.1667, 0.4419], ["Si", 0.8333, 0.5, 0.4419], ["Si", 0.0, 0.8333, 0.4419], ["Si", 0.0, 0.3333, 0.4419], ["C", 1.0, 0.5, 0.428], ["C", 0.1667, 0.8333, 0.428], ["C", 0.0, 0.0, 0.428], ["C", 0.1667, 0.3333, 0.428], ["C", 0.3333, 0.6667, 0.428], ["C", 0.3333, 0.1667, 0.428], ["C", 0.5, 0.5, 0.428], ["C", 0.6667, 0.8333, 0.428], ["C", 0.5, 1.0, 0.428], ["C", 0.6667, 0.3333, 0.428], ["C", 0.8333, 0.6667, 0.428], ["C", 0.8333, 0.1667, 0.428], ["Si", 1.0, 0.5, 0.3858], ["Si", 0.1667, 0.8333, 0.3858], ["Si", 0.0, 0.0, 0.3858], ["Si", 0.1667, 0.3333, 0.3858], ["Si", 0.3333, 0.6667, 0.3858], ["Si", 0.3333, 0.1667, 0.3858], ["Si", 0.5, 0.5, 0.3858], ["Si", 0.6667, 0.8333, 0.3858], ["Si", 0.5, 1.0, 0.3858], ["Si", 0.6667, 0.3333, 0.3858], ["Si", 0.8333, 0.6667, 0.3858], ["Si", 0.8333, 0.1667, 0.3858], ["C", 0.1667, 0.6667, 0.3718], ["C", 0.3333, 0.0, 0.3718], ["C", 0.1667, 0.1667, 0.3718], ["C", 0.3333, 0.5, 0.3718], ["C", 0.5, 0.8333, 0.3718], ["C", 0.5, 0.3333, 0.3718], ["C", 0.6667, 0.6667, 0.3718], ["C", 0.8333, 0.0, 0.3718], ["C", 0.6667, 0.1667, 0.3718], ["C", 0.8333, 0.5, 0.3718], ["C", 0.0, 0.8333, 0.3718], ["C", 0.0, 0.3333, 0.3718], ["H", 0.1667, 0.6667, 0.348], ["H", 0.3333, 0.0, 0.348], ["H", 0.1667, 0.1667, 0.348], ["H", 0.3333, 0.5, 0.348], ["H", 0.5, 0.8333, 0.348], ["H", 0.5, 0.3333, 0.348], ["H", 0.6667, 0.6667, 0.348], ["H", 0.8333, 0.0, 0.348], ["H", 0.6667, 0.1667, 0.348], ["H", 0.8333, 0.5, 0.348], ["H", 0.0, 0.8333, 0.348], ["H", 0.0, 0.3333, 0.348], ["Si", 0.0045, 0.5023, 0.9979], ["Si", 0.1652, 0.8323, 0.9992], ["Si", 0.9995, 0.9975, 0.0004], ["Si", 0.1619, 0.324, 0.9994], ["Si", 0.333, 0.663, 0.0019], ["Si", 0.3359, 0.1681, 0.9996], ["Si", 0.4975, 0.4953, 0.0019], ["Si", 0.6637, 0.83, 0.999], ["Si", 0.499, 0.0002, 0.0016], ["Si", 0.6701, 0.3371, 0.9992], ["Si", 0.8336, 0.6648, 0.9998], ["Si", 0.832, 0.1669, 0.9987], ["C", 0.1682, 0.6672, 0.0135], ["C", 0.3316, 0.9992, 0.0134], ["C", 0.167, 0.1627, 0.0144], ["C", 0.3303, 0.4948, 0.0143], ["C", 0.4996, 0.8326, 0.0141], ["C", 0.502, 0.3325, 0.0143], ["C", 0.6661, 0.6645, 0.0135], ["C", 0.8314, 0.9985, 0.0126], ["C", 0.6664, 0.1678, 0.0134], ["C", 0.8373, 0.5006, 0.0132], ["C", 0.9987, 0.831, 0.014], ["C", 0.9996, 0.3335, 0.0128], ["Si", 0.1665, 0.6666, 0.0559], ["Si", 0.3323, 0.9998, 0.0559], ["Si", 0.1668, 0.1658, 0.056], ["Si", 0.3321, 0.4984, 0.0563], ["Si", 0.5002, 0.8333, 0.0562], ["Si", 0.5004, 0.333, 0.0562], ["Si", 0.667, 0.6665, 0.0559], ["Si", 0.8327, 0.9996, 0.0554], ["Si", 0.6669, 0.1674, 0.0558], ["Si", 0.8343, 0.4999, 0.0556], ["Si", 0.9998, 0.8328, 0.056], ["Si", 0.9998, 0.3336, 0.0553], ["C", 0.1667, 0.5, 0.0699], ["C", 0.3333, 0.8333, 0.0699], ["C", 0.1667, 1.0, 0.0699], ["C", 0.3333, 0.3333, 0.0699], ["C", 0.5, 0.6667, 0.0699], ["C", 0.5, 0.1667, 0.0699], ["C", 0.6667, 0.5, 0.0699], ["C", 0.8333, 0.8333, 0.0699], ["C", 0.6667, 1.0, 0.0699], ["C", 0.8333, 0.3333, 0.0699], ["C", 0.0, 0.6667, 0.0699], ["C", 0.0, 0.1667, 0.0699], ["Si", 0.1667, 0.5, 0.1121], ["Si", 0.3333, 0.8333, 0.1121], ["Si", 0.1667, 1.0, 0.1121], ["Si", 0.3333, 0.3333, 0.1121], ["Si", 0.5, 0.6667, 0.1121], ["Si", 0.5, 0.1667, 0.1121], ["Si", 0.6667, 0.5, 0.1121], ["Si", 0.8333, 0.8333, 0.1121], ["Si", 0.6667, 1.0, 0.1121], ["Si", 0.8333, 0.3333, 0.1121], ["Si", 0.0, 0.6667, 0.1121], ["Si", 0.0, 0.1667, 0.1121], ["C", 0.1667, 0.6667, 0.1261], ["C", 0.3333, 0.0, 0.1261], ["C", 0.1667, 0.1667, 0.1261], ["C", 0.3333, 0.5, 0.1261], ["C", 0.5, 0.8333, 0.1261], ["C", 0.5, 0.3333, 0.1261], ["C", 0.6667, 0.6667, 0.1261], ["C", 0.8333, 0.0, 0.1261], ["C", 0.6667, 0.1667, 0.1261], ["C", 0.8333, 0.5, 0.1261], ["C", 0.0, 0.8333, 0.1261], ["C", 0.0, 0.3333, 0.1261], ["Si", 0.1667, 0.6667, 0.1681], ["Si", 0.3333, 0.0, 0.1681], ["Si", 0.1667, 0.1667, 0.1681], ["Si", 0.3333, 0.5, 0.1681], ["Si", 0.5, 0.8333, 0.1681], ["Si", 0.5, 0.3333, 0.1681], ["Si", 0.6667, 0.6667, 0.1681], ["Si", 0.8333, 0.0, 0.1681], ["Si", 0.6667, 0.1667, 0.1681], ["Si", 0.8333, 0.5, 0.1681], ["Si", 0.0, 0.8333, 0.1681], ["Si", 0.0, 0.3333, 0.1681], ["C", 1.0, 0.5, 0.182], ["C", 0.1667, 0.8333, 0.182], ["C", 0.0, 0.0, 0.182], ["C", 0.1667, 0.3333, 0.182], ["C", 0.3333, 0.6667, 0.182], ["C", 0.3333, 0.1667, 0.182], ["C", 0.5, 0.5, 0.182], ["C", 0.6667, 0.8333, 0.182], ["C", 0.5, 1.0, 0.182], ["C", 0.6667, 0.3333, 0.182], ["C", 0.8333, 0.6667, 0.182], ["C", 0.8333, 0.1667, 0.182], ["Si", 1.0, 0.5, 0.2242], ["Si", 0.1667, 0.8333, 0.2242], ["Si", 0.0, 0.0, 0.2242], ["Si", 0.1667, 0.3333, 0.2242], ["Si", 0.3333, 0.6667, 0.2242], ["Si", 0.3333, 0.1667, 0.2242], ["Si", 0.5, 0.5, 0.2242], ["Si", 0.6667, 0.8333, 0.2242], ["Si", 0.5, 1.0, 0.2242], ["Si", 0.6667, 0.3333, 0.2242], ["Si", 0.8333, 0.6667, 0.2242], ["Si", 0.8333, 0.1667, 0.2242], ["C", 0.1667, 0.6667, 0.2382], ["C", 0.3333, 0.0, 0.2382], ["C", 0.1667, 0.1667, 0.2382], ["C", 0.3333, 0.5, 0.2382], ["C", 0.5, 0.8333, 0.2382], ["C", 0.5, 0.3333, 0.2382], ["C", 0.6667, 0.6667, 0.2382], ["C", 0.8333, 0.0, 0.2382], ["C", 0.6667, 0.1667, 0.2382], ["C", 0.8333, 0.5, 0.2382], ["C", 0.0, 0.8333, 0.2382], ["C", 0.0, 0.3333, 0.2382], ["H", 0.1667, 0.6667, 0.262], ["H", 0.3333, 0.0, 0.262], ["H", 0.1667, 0.1667, 0.262], ["H", 0.3333, 0.5, 0.262], ["H", 0.5, 0.8333, 0.262], ["H", 0.5, 0.3333, 0.262], ["H", 0.6667, 0.6667, 0.262], ["H", 0.8333, 0.0, 0.262], ["H", 0.6667, 0.1667, 0.262], ["H", 0.8333, 0.5, 0.262], ["H", 0.0, 0.8333, 0.262], ["H", 0.0, 0.3333, 0.262], ["O", 0.8314, 0.6918, 0.6472], ["O", 0.185, 0.5585, 0.699], ["O", 0.2955, 0.2884, 0.9149], ["O", 0.2323, 0.1374, 0.7535], ["O", 0.8248, 0.1681, 0.963], ["O", 0.6231, 0.5491, 0.8104], ["Al", 0.9986, 0.8136, 0.6688], ["O", 0.3268, 0.7862, 0.9189], ["O", 0.7441, 0.0676, 0.7027], ["O", 0.005, 0.989, 0.9636], ["Al", 0.0272, 0.2113, 0.8738], ["O", 0.981, 0.1734, 0.912], ["Al", 0.2999, 0.3116, 0.7686], ["O", 0.3243, 0.6854, 0.7486], ["O", 0.1983, 0.9731, 0.8018], ["Al", 0.3748, 0.8524, 0.7282], ["Al", 0.6623, 0.8863, 0.69], ["O", 0.6532, 0.8162, 0.6523], ["Al", 0.7975, 0.4917, 0.9351], ["Al", 0.3147, 0.4255, 0.8348], ["Al", 0.8085, 0.3405, 0.8715], ["O", 0.9802, 0.0205, 0.812], ["O", 0.2088, 0.4059, 0.7601], ["O", 0.9855, 0.6523, 0.6863], ["O", 0.9442, 0.6948, 0.8256], ["O", 0.0026, 0.5113, 0.6461], ["O", 0.1747, 0.3164, 0.6455], ["O", 0.7016, 0.4928, 0.6923], ["O", 0.0049, 0.8848, 0.7074], ["Al", 0.8456, 0.4719, 0.6721], ["O", 0.2607, 0.2818, 0.809], ["O", 0.021, 0.5237, 0.9609], ["O", 0.323, 0.1579, 0.6445], ["O", 0.941, 0.5112, 0.8576], ["O", 0.1513, 0.2968, 0.964], ["O", 0.6571, 0.0382, 0.9101], ["Al", 0.8264, 0.1859, 0.9254], ["Al", 0.595, 0.5472, 0.888], ["Al", 0.7455, 0.5302, 0.8325], ["O", 0.3902, 0.9667, 0.7556], ["O", 0.8186, 0.3424, 0.9109], ["O", 0.4573, 0.5329, 0.7024], ["Al", 0.4942, 0.6502, 0.9477], ["O", 0.5505, 0.0499, 0.8391], ["Ta", 0.2184, 0.0299, 0.884], ["O", 0.6823, 0.2796, 0.747], ["O", 0.4869, 0.2106, 0.7953], ["O", 0.6758, 0.3595, 0.9629], ["Al", 0.3391, 0.0714, 0.7736], ["Al", 0.166, 0.1698, 0.6643], ["O", 0.7964, 0.4434, 0.8028], ["Al", 0.8639, 0.7455, 0.7287], ["Ta", 0.2243, 0.5598, 0.7813], ["Al", 0.1668, 0.0989, 0.8239], ["O", 0.1282, 0.8424, 0.8716], ["O", 0.2408, 0.1092, 0.6939], ["Al", 0.3054, 0.4508, 0.8959], ["Al", 0.5074, 0.1901, 0.8332], ["O", 0.9438, 0.8299, 0.7669], ["O", 0.9491, 0.0616, 0.7452], ["Al", 0.6944, 0.2049, 0.7129], ["Ta", 0.6198, 0.5933, 0.6783], ["O", 0.0977, 0.9885, 0.9178], ["Al", 0.9097, 0.2078, 0.6832], ["Ta", 0.3635, 0.037, 0.6754], ["Ta", 0.4696, 0.9728, 0.9245], ["Ta", 0.7071, 0.0265, 0.8347], ["Al", 0.1884, 0.6139, 0.9386], ["O", 0.1924, 0.4979, 0.9135], ["O", 0.6372, 0.8049, 0.9629], ["O", 0.6169, 0.4429, 0.9163], ["O", 0.3986, 0.0809, 0.9048], ["O", 0.6411, 0.8288, 0.8356], ["O", 0.845, 0.668, 0.9626], ["O", 0.1593, 0.838, 0.647], ["O", 0.6725, 0.7961, 0.7764], ["O", 0.8507, 0.1632, 0.6471], ["O", 0.494, 0.0025, 0.9647], ["Al", 0.4568, 0.3382, 0.94], ["O", 0.3041, 0.6774, 0.6473], ["O", 0.76, 0.6233, 0.8679], ["O", 0.2765, 0.8593, 0.697], ["O", 0.0513, 0.1772, 0.6943], ["O", 0.6573, 0.336, 0.8523], ["O", 0.8555, 0.195, 0.8599], ["O", 0.4911, 0.6054, 0.9104], ["O", 0.4432, 0.4732, 0.8637], ["O", 0.381, 0.586, 0.8093], ["O", 0.7321, 0.7703, 0.7051], ["O", 0.7033, 0.3578, 0.6462], ["Ta", 0.8623, 0.9601, 0.7782], ["O", 0.18, 0.3725, 0.8629], ["Al", 0.1131, 0.1581, 0.938], ["Al", 0.583, 0.6879, 0.8071], ["O", 0.3367, 0.6494, 0.9646], ["O", 0.0925, 0.0925, 0.8626], ["O", 0.1529, 0.8254, 0.9626], ["O", 0.0798, 0.4474, 0.8101], ["O", 0.4814, 0.4047, 0.7595], ["Al", 0.1527, 0.6514, 0.671], ["Al", 0.0958, 0.0731, 0.7205], ["Al", 0.0041, 0.821, 0.9431], ["O", 0.3333, 0.1345, 0.8484], ["O", 0.3515, 0.1861, 0.9632], ["O", 0.0249, 0.9926, 0.6478], ["O", 0.8541, 0.3348, 0.6949], ["O", 0.7659, 0.0714, 0.7967], ["O", 0.4873, 0.492, 0.9643], ["Al", 0.9535, 0.678, 0.8733], ["O", 0.9403, 0.6645, 0.9139], ["O", 0.4901, 0.8072, 0.7069], ["Ta", 0.6575, 0.4126, 0.7685], ["O", 0.7789, 0.5782, 0.7477], ["Al", 0.3552, 0.6133, 0.71], ["Al", 0.9813, 0.538, 0.8157], ["Al", 0.0487, 0.7988, 0.7938], ["O", 0.5184, 0.136, 0.6999], ["O", 0.4767, 0.0082, 0.646], ["O", 0.5114, 0.4998, 0.6445], ["O", 0.1066, 0.6687, 0.7871]]}, "definitions": "The barrier for holes is the channel's valence edge less the insulator's, and that for electrons is the insulator's conduction edge less the channel's. By our own rule, the glass's valence edge passes over one filled level for every 20 anions, which in oxides usually puts it 0.2 to 0.7 eV under the highest, and with nitrogen can put it further. Its conduction edge passes over up to as many empty levels that are spread over fewer than ten atoms.", "run_times": ["r²SCAN and HSE06 on the channel's crystal (8 atoms): 8 s on 16 vCPUs (Intel Xeon).", "melt, quench and vibrations of the glass with PET-MAD, 6 runs (119 atoms): 1,177 to 2,408 s each on 4 vCPUs (AMD EPYC, Intel Xeon).", "r²SCAN relaxation of the glass in the DFT code, 6 runs (119 atoms): 113 to 443 s each on 16 vCPUs (AMD EPYC, Intel Xeon).", "levels of the glass in the DFT code, once with HSE06 and twice with dielectric-dependent PBE0, 6 runs (119 atoms): 193 to 352 s each on 16 vCPUs (AMD EPYC, Intel Xeon).", "melt and quench of the insulator on the channel with PET-MAD, 10 runs (288 atoms): 744 to 1,725 s each on 16 vCPUs (AMD EPYC, Intel Xeon).", "r²SCAN relaxation of the stack in the DFT code, 10 runs (384 atoms): 143 to 605 s each on 16 vCPUs (AMD EPYC, Intel Xeon)."]}